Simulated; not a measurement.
{"formula": "KIrTeO6", "space_group": "Imma", "property": "Mössbauer parameters", "of": {"nucleus": "193Ir"}, "method": {"name": "r²SCAN", "program": "dft", "known_error": "These runs use the DFT code's usual PAW data, as the ground state did."}, "notes": ["The hyperfine field rests on the calculated magnetic order, leaves out its orbital and dipolar parts, which can be as large, and isn't given as a value. It has hardly been tested at this nucleus, and may be several times off.", "Spin–orbit coupling is left out, which can move the gradients at and beside Ir and Te. In our tests it moved some heavy elements' by next to nothing, and Bi's in Bi₂Se₃ by over half.", "The gradients are those of the magnetic state, whose order, uneven filling of the orbitals or slight distortion can give a site a gradient or an asymmetry that the structure's symmetry forbids.", "The gradient at Ir depends on how its open d shell is filled, which spin–orbit coupling, left out here, can change. In our tests on four salts of Fe with nearly degenerate d orbitals, the splittings were mostly 1.6 to 3 times too large.", "The remaining notes are on the crystal's structure and ground state.", "The magnetic orders were compared without spin–orbit coupling, which is strong on Ir, and can change which is lowest.", "r²SCAN can choose the wrong magnetic order, or give one to a crystal that really has none."], "caution": "The crystal's structure or ground state is in some doubt; see the notes after the results.", "values": {"sites": {"Ir": {"isomer_shift_mm_per_s": -0.1, "quadrupole_splitting_mm_per_s": -4.74, "Vzz_1e21_V_per_m2": -30.5, "asymmetry": 0.24, "Vzz_axis": "at 48° to its shortest bond (to O)", "contact_hyperfine_field_T": null}}}, "structure": {"cell": {"a": 7.024, "b": 7.219, "c": 10.05}, "sites": [["K", "4e", 0, 0.25, 0.6255], ["Ir", "4c", 0.25, 0.25, 0.25], ["Te", "4a", 0, 0, 0], ["O", "4e", 0, 0.25, 0.3217], ["O", "4e", 0, 0.25, 0.9291], ["O", "16j", 0.2009, 0.0462, 0.1249]], "relaxed_in": "r²SCAN", "starting_structure": "a calculated one from the Alexandria database"}, "ground_state": {"method": "r²SCAN", "program": "dft", "energy_above_hull_meV_per_atom": 6, "magnetic_order": "antiferromagnetic"}, "notes_on_the_results": {"notes": ["The parameters are for atoms at rest. Velocities are for the γ ray of 73 keV. The splitting has the sign of eQVzz, for the ground level's tabulated quadrupole moment Q of +751 mb (Stone, IAEA, INDC(NDS)-0833, 2021).", "At Ir the calculation gives a contact hyperfine field of size 57.7 T.", "By Löwdin's projections in the DFT code, Ir's d orbitals hold 6.71 electrons, and dxy + dx²−y² − (dxz + dyz)/2 − dz² is −0.42, with z along the axis of Vzz. These counts move charge from anions to cations, so they compare only between sites with like neighbours, and to about 0.03 electron. A positive imbalance makes Vzz more positive, but uneven p orbitals, which aren't counted, often outweigh it.", "The isomer shift is against Ir metal, from the density at the nucleus by a straight line that is fitted to the measured shifts of 7 sites. So few sites make the known error itself unsure, and five of them are complex ions, which we calculated in salts of our own choice.", "The remaining notes are on the crystal's structure and ground state.", "Without a U, the gap in r²SCAN of a compound with moments on an open d shell can be several times too narrow.", "By the formula's charges, its Ir has four 5d electrons, and in an octahedron spin–orbit coupling usually leaves such an ion with no moment (J = 0). So the real crystal may well have no moments on Ir, and no order of them. In our tests K₂OsBr₆ and Ba₂YIrO₆ kept their moments even with the coupling, though both are really non-magnetic (Warzanowski et al., doi:10.1103/PhysRevB.108.125120, 2023; and Hammerath et al., arXiv:1707.06027, 2017).", "We don't give the band gap with spin–orbit coupling, which is in doubt."]}, "run_times": {"this_property": ["r²SCAN single point with electric field gradients (36 atoms, 72 k-points, spin-polarised): 73 s on 4 vCPUs (Intel Xeon).", "r²SCAN single point (36 atoms, 72 k-points, spin-polarised): 97 s on 16 vCPUs (Intel Xeon).", "Together these used 31 vCPU-minutes."]}}